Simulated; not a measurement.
{"film": "amorphous In–Ga–Zn oxide (In:Ga:Zn = 1:3:2)", "defect": "one H in an oxygen vacancy", "method": "Plane-wave PAW DFT in VASP 6.6.1, with the potentials In_d, Ga_d_GW, Zn, O and H, at 450 eV, in a periodic amorphous cell of about 72 metal atoms, made self-consistent at the one k-point (¼, ¼, ¼). Each run begins with a rough one in PBEsol, which in a charged cell gives a BRMIX warning, as it starts from neutral atoms. Every run is a single point at a structure that r²SCAN relaxed in our DFT code, in a cell that a learned potential had quenched. A defect's structure is a minimum from a search about one site. It needn't be the lowest there, nor its charge the stable one. The cell has one defect for about 100 O, and a uniform background cancels any charge. Its O are matched to the perfect film's by the least movement, which also names any vacant site, and a distance from the defect is from the nearest of that site and its H. r²SCAN and LAK are meta-GGAs, and HSE06 is a screened hybrid. A quadrupole coupling, as NMR sees it, is C_Q = eQV_zz/h, where V_zz is the largest principal value in size of the electric field gradient at the nucleus, with the atoms at rest and no spin. η is that tensor's asymmetry, from 0 to 1, and near 1 the sign of C_Q means little. Q is 2.85783 for ²H, −25.58 for ¹⁷O, 772 for ¹¹⁵In, 107 for ⁷¹Ga and 122 for ⁶⁷Zn, in mb (Pyykkö, Mol. Phys. 116, 1328, 2018), the last good to 8%. The cores are frozen, so their polarisation is left out. The atoms described are any H, any hydroxyl's O, the nearest metal to any H on metal and, where electrons are trapped, the nearby metal or pair of metals whose spheres gain most s electrons in r²SCAN. Beside an H, those must also match the metals that hold the electrons in our DFT code. If that leaves no O or no metal, the most changed one is added, which is that within 4 Å whose 1s level the defect moves most, up or down. In, Ga and Zn count as bonded to O within 2.65, 2.35 and 2.5 Å, and to H within 2.45, 2.2 and 2.25, and H to O within 1.3.", "film's_making": "The film is modelled by 8 cubic, periodic and stoichiometric cells of 168 atoms, with no surface and no hydrogen of their own. A learned potential cooled each from a melt, at 10 K/ps from 1,900 to 700 K, at no pressure. r²SCAN relaxed the cells to zero pressure, though a cube keeps a shear stress of about 1 GPa, and aged them: it put a vacancy (neutral, and +2) or a proton at each O, or a hydride beside each metal atom, relaxed, undid that and relaxed again, and kept any form that was over 0.04 eV lower with no O–O or metal–metal bond. A wider search can still find lower ones. A sputtered or ALD film isn't made so, and its structure may differ.", "known_errors": "Against PySCF's r²SCAN with all electrons in 11 small molecules, the gradients at In, Ga and Zn were on average 10 to 12% too small with the usual potentials, and 2 to 4% with semicore ones, which free the next s and p shells. With either they were about 4% too small at O, and 3% too large at H. In four cells of amorphous InGaZnO₄, semicore potentials raised In's by 10%, Ga's by 9% and Zn's by 4%. No value here is corrected for that. In five defects' cells with the usual potentials, a cutoff of 600 eV or four k-points moved an element's in r²SCAN by under 1% on average. No larger cell was tried, and no second code has repeated a film.", "lab_check": "Against seven measured couplings of Zn, Ga and O in crystalline oxides and hydroxides, r²SCAN's median miss was 20%, which misses our bar of 15%, LAK's 20% and HSE06's 18%. r²SCAN's were 20 to 26% too small at three Ga, 43% at the one Zn, and up to 17% too large at three O. With semicore potentials, which we tried afterwards, its median miss was 18%. We found none at In or H, or in a film.", "series": "Quadrupole couplings: single H atoms in oxygen vacancies in amorphous In–Ga–Zn oxide (In:Ga:Zn = 1:3:2)", "cell": {"name": "cell 6, site 134", "atoms_with_no_defect": "In12 Ga36 Zn24 O96", "side_Å": 12.77, "film's_density_g/cm³": 5.48}, "charge": "−1", "hydrogen_is": "H on metal", "metals_about_the_vacant_site_in_the_perfect_film": "Ga2Zn", "atoms_within_4_Å_of_the_defect_or_described_below,_by_their_numbers_in_this_cell,_xyz_in_Å": "the vacant site: -0.94 0.62 1.20; H 167: 0.00 0.00 0.00; Ga 15: -1.25 0.61 -0.64; Ga 16: -0.41 -0.51 2.15; Zn 53: -2.51 0.56 1.93; O 99: 2.13 -0.52 -0.86; O 107: -2.82 1.43 0.03; O 138: 1.42 -0.40 2.12; O 146: -0.47 1.71 -1.94; O 151: -2.36 -0.72 -1.31; O 75: -0.92 -2.29 1.33; Ga 38: -0.18 3.30 1.85; O 97: 1.00 2.65 0.55; O 164: -2.05 3.24 1.93; O 159: 0.07 2.35 3.38; O 155: -3.65 -0.98 1.39; Ga 22: 0.93 2.74 -1.27; Zn 59: 1.55 -1.90 -2.20; In 6: 2.90 -1.27 0.98; O 93: -0.17 -0.71 4.17; O 129: -3.09 1.14 3.76; Zn 67: -2.66 -2.20 0.22; O 132: -0.13 -0.88 -3.45; Ga 36: 0.38 -3.53 0.58; In 1: -1.18 1.19 4.76; Ga 12: 3.10 0.41 -2.08; Ga 41: -0.41 0.98 -3.66; In 7: -3.39 3.47 0.34; O 102: 0.01 -3.69 -1.23; O 165: 2.59 2.20 -1.97; Zn 55: -4.16 0.20 -1.03", "about_this_form": ["In r²SCAN this form's highest filled level lies over the conduction edge or within 0.3 eV of it, so in a larger cell the band may take its electrons.", "Its H is bonded as at charge +1, and metals nearby trap the two further electrons. Except in Ga-rich films with no In, such forms nearly always lie over their site's form at +1 in HSE06, even with the Fermi level at the conduction edge."], "nuclei": [{"nucleus": "²H of atom 167", "is": "an H on metal", "neighbours_(and_how_many_O_each_metal_has)": "Ga at 1.53 Å (3 O); nearest O at 2.35 and 2.58 Å", "C_Q_MHz": {"r²SCAN": 0.08, "LAK": 0.084, "HSE06": 0.08}, "η": {"r²SCAN": 0.08, "LAK": 0.08, "HSE06": 0.08}}, {"nucleus": "¹⁷O of atom 93", "is": "the most changed O within 4 Å", "neighbours_(and_how_many_O_each_metal_has)": "Ga at 1.87 Å (4 O), Ga at 2.05 Å (3 O), In at 2.23 Å (6 O), In at 2.23 Å (6 O)", "from_the_defect_Å": 3.35, "in_the_perfect_film": "Ga at 1.90 Å (4 O), Ga at 1.91 Å (4 O), In at 2.23 Å (6 O), In at 2.47 Å (6 O)", "moved_from_there_Å": 0.21, "in_the_perfect_film_in_r²SCAN": {"C_Q_MHz": -3.3, "η": 0.73}, "C_Q_MHz": {"r²SCAN": -2.06, "LAK": -1.95, "HSE06": -2.09}, "η": {"r²SCAN": 0.43, "LAK": 0.41, "HSE06": 0.54}}, {"nucleus": "⁷¹Ga of atom 15", "is": "the nearest metal to an H on metal", "neighbours": "O at 1.86, 1.87 and 1.89 Å; H at 1.53 Å; nearest metal Zn at 2.86 Å", "from_the_defect_Å": 1.53, "in_the_perfect_film": "O at 1.81, 1.83, 1.83 and 1.88 Å; nearest metal Zn at 2.75 Å", "moved_from_there_Å": 0.23, "in_the_perfect_film_in_r²SCAN": {"C_Q_MHz": 15.2, "η": 0.57}, "C_Q_MHz": {"r²SCAN": -31.9, "LAK": -31.9, "HSE06": -32.8}, "η": {"r²SCAN": 0.52, "LAK": 0.51, "HSE06": 0.52}}, {"nucleus": "⁷¹Ga of atom 16", "is": "a metal with a share of the trapped electrons", "neighbours": "O at 1.83, 2.02 and 2.05 Å; nearest metal Zn at 2.37 Å", "from_the_defect_Å": 1.56, "in_the_perfect_film": "O at 1.80, 1.82, 1.88 and 1.90 Å; nearest metal In at 3.11 Å", "moved_from_there_Å": 0.35, "s_electrons_gained_in_r²SCAN": 0.16, "in_the_perfect_film_in_r²SCAN": {"C_Q_MHz": -15.7, "η": 0.96}, "C_Q_MHz": {"r²SCAN": -43.1, "LAK": -44.7, "HSE06": -44.9}, "η": {"r²SCAN": 0.17, "LAK": 0.17, "HSE06": 0.17}}, {"nucleus": "⁶⁷Zn of atom 53", "is": "a metal with a share of the trapped electrons", "neighbours": "O at 1.99, 2.00 and 2.11 Å; nearest metal Ga at 2.37 Å", "from_the_defect_Å": 1.74, "in_the_perfect_film": "O at 1.95, 1.99, 1.99, 2.10 and 2.33 Å; nearest metal Ga at 2.75 Å", "moved_from_there_Å": 0.46, "s_electrons_gained_in_r²SCAN": 0.1, "in_the_perfect_film_in_r²SCAN": {"C_Q_MHz": 21.1, "η": 0.52}, "C_Q_MHz": {"r²SCAN": 13.1, "LAK": 13.9, "HSE06": 14.0}, "η": {"r²SCAN": 0.61, "LAK": 0.66, "HSE06": 0.68}}], "other_atoms_within_4_Å": {"columns": "the atom (and its neighbours), its distance from the defect in Å, C_Q in MHz in the perfect film in r²SCAN, the same here in r²SCAN, LAK and HSE06, and η here in r²SCAN", "rows": ["O 99 (InGaZn) 2.35 4.91 5.34 5.14 5.43 0.28", "O 107 (InGaZn2) 2.36 1.85 -2.82 -2.70 -2.94 0.17", "O 138 (In2Ga) 2.58 4.12 4.19 3.80 4.43 0.85", "O 146 (Ga3) 2.63 5.90 5.22 4.86 5.41 0.10", "O 151 (InGaZn2) 2.79 -2.35 2.04 1.86 2.21 0.90", "O 75 (InGa2Zn) 2.81 2.72 1.69 1.64 1.69 0.47", "Ga 38 (4 O) 2.87 22.7 22.4 22.3 23.0 0.55", "O 97 (Ga2Zn) 2.88 6.20 5.86 5.58 5.99 0.54", "O 164 (InGaZn, was InGaZn2) 2.94 4.58 5.62 5.35 5.79 0.47", "O 159 (InGa2) 2.96 4.83 4.60 4.25 4.84 0.26", "O 155 (GaZn2) 3.16 4.37 4.21 -3.97 4.35 0.98", "Ga 22 (4 O) 3.16 11.3 8.5 8.5 8.9 0.41", "Zn 59 (5 O) 3.30 22.6 23.3 23.9 23.6 0.30", "In 6 (5 O) 3.31 -380 -306 -304 -323 0.70", "O 129 (InGaZn2) 3.38 3.27 -2.84 -2.68 -2.99 0.91", "Zn 67 (5 O) 3.44 -18.0 -18.1 -18.6 -18.7 0.44", "O 132 (InGaZn2) 3.57 3.11 2.97 2.70 3.19 0.25", "Ga 36 (4 O) 3.60 26.2 18.8 18.9 19.5 0.53", "In 1 (6 O) 3.62 137 126 124 130 0.59", "Ga 12 (4 O) 3.75 21.6 20.7 20.6 21.5 0.07", "Ga 41 (4 O) 3.81 -16.9 -17.2 -17.3 -18.1 0.46", "In 7 (5 O) 3.86 284 270 267 285 0.56", "O 102 (InGa2) 3.89 -3.63 -3.59 -3.43 -3.73 0.21", "O 165 (Ga2Zn) 3.93 -4.38 -4.55 -4.34 -4.72 0.96", "Zn 55 (5 O) 3.94 20.6 -13.6 -13.8 -14.0 0.66"]}, "run_times": ["r²SCAN ground state, with core levels and field gradients, in VASP, 2 runs (168 atoms): 1,163 to 1,169 s each on 16 vCPUs (AMD EPYC).", "LAK ground state, with core levels and field gradients, in VASP (168 atoms): 620 s on 16 vCPUs (AMD EPYC).", "HSE06 ground state, with core levels and field gradients, in VASP (168 atoms): 4,545 s on 16 vCPUs (AMD EPYC)."]}